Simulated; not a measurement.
{"title": "A matched pair for the selective deposition of HfO₂: Hf(NMe₂)₄, with pyridine as the inhibitor, on oxidised Mo and on HfO₂", "precursor": "Hf(NMe₂)₄ [tetrakis(dimethylamido)hafnium]", "inhibitor": "pyridine", "co-reactant": "H₂O [water]", "series": ["Selective deposition: Hf(NMe₂)₄ [tetrakis(dimethylamido)hafnium], after pyridine, on two surfaces. The first is each member in turn, and the second is amorphous HfO₂ with 6.7 OH per nm²", "Selective deposition: Hf(NMe₂)₄ [tetrakis(dimethylamido)hafnium], after each inhibitor, on two surfaces. The first is amorphous MoO₃ with 4.1 OH per nm² (a model of molybdenum's native oxide), and the second is amorphous HfO₂ with 6.7 OH per nm²"], "method": "Plane-wave PAW DFT, on periodic slabs. Learned potentials quenched any glass and proposed the poses and paths, and r²SCAN+rVV10 refined the lowest, so it gives the structures, bond lengths and charges. The other functionals' energies are single points on those structures, with hybrids only where the slab has a gap. A lower pose or path may exist, and only a few sorts of first reaction were searched. On a layer those were up to three sorts at what is left of the surface, and one attack on the inhibitor.", "known_errors": "Such calculations failed our test of whether they predict a measured selectivity. A kinetic rule, which we fixed beforehand, turned their energies into a call of growth on one surface, on the other, or with no selectivity. It was right for 22 of 50 published cases (44%), where always saying “no selectivity” is right for 25. Of the 25 selective cases it got 6 and had 3 backwards, and it called 9 of the other 25 selective. Where all the functionals agreed it was right for 19 of 38. On 24 further cases it got 11, as does that same guess. This tests the slabs, the energies and that rule together, and says nothing of any one energy's accuracy. The simpler comparisons of rates that are given here weren't tested themselves, and neither they nor the methods' agreement should be read as a forecast of whether or where a film grows. Each surface is one small, ideal patch, which is taken to stay as it is. A rate is that of the most reactive site that was found, however scarce, so a face with few such sites can seem as reactive as one with many. Steps, grain boundaries, dirt, later reactions, the precursor's decomposition in the gas and the growth of nuclei are left out, so a ratio of first steps' rates isn't a film's selectivity. This method's transition states missed our check against measurements: r²SCAN+rVV10 put 18 of 19, mostly of small molecules on silicon and metals, lower against the gas than experiments do, and was off by 0.38 eV on average (76% of their mean size, or 3.7 decades in a rate at 250 °C), and rev-vdW-DF2 by 0.30 eV (59%). A second check judged r²SCAN+rVV10's mean errors by pass marks that we fixed beforehand. Its measurements are mostly of small molecules, and its desorptions mostly of weakly bound ones, near 200 K. The 55 free-energy barriers to desorption from metals were 22% off, mostly too high, which passes, but is no better than guessing one value for all (rev-vdW-DF2 was 30% off, mostly too low, and misses). Without Au and Ag r²SCAN+rVV10's error is 32%, which would miss. The 31 on bare oxides and graphite were 18% off, which passes (rev-vdW-DF2 was 29% off, and misses). The 20 prefactors of desorption were 1.5 decades off, mostly too high, which only just passes, but is no better than guessing one value for all. The 16 free-energy barriers to a first reaction on metals were 26% off, mostly too low, which misses (rev-vdW-DF2 was 26% off, mostly too low, and misses). The 14 free-energy barriers to a layer's decomposition on metals were 51% off, mostly too high, which misses, and is no better than guessing one value for all (rev-vdW-DF2 was 50% off, and misses). The worst was four times too high, in a perfect layer that left its fragments no free site, and 3 more layers gave no value. The 10 chances that a precursor reacts at a collision were 4.2 decades off, too high in 8, which misses, and is no better than guessing one value for all (rev-vdW-DF2 was 4.0 decades off, too high in 8, and misses). About half of those references are our estimates from the dose that saturates a face, whereas the calculation is for its best site. The 12 chances that H₂ or CH₄ reacts at a collision with a metal were 1.6 decades off, too high in 12, which passes (rev-vdW-DF2 was 1.0 decades off, too high in 10, and passes). The 43 full layers' densities were 27% off, which misses. On metals the outcome was right for 42 of 43 molecules that react on heating, and 18 of 27 that leave whole, which misses. Another 5 of its slowest cases hadn't ended. No rate was checked for a precursor of Mo, Ru or Hf, on a native oxide, or for any precursor on a layer.", "definitions": "Energies are electronic ones, in eV, with no zero-point term. A binding energy, a top and a reaction energy count from the surface and the molecule apart, and are negative where they lie lower. A reaction's top is its highest saddle, or what stands in for one, and its products may lie higher still. Its barrier is that top above the whole molecule's bound state, as it's given. No barrier was searched between that state and the gas or a path's start, so the desorption barrier is taken as the binding's size. A reaction's values are those of the site where its path was followed, and its product may lie lower at another. A table of the fastest reaction's rates takes each method's own fastest at each temperature. But on a layer each reaction's way in from the gas was followed too, and gives the top where it's the harder step. A layer's loss counts from the intact layer, with any co-reactant apart. It's that of one of the better-held molecules, so a weaker one may go sooner, and the last ones later. A method that has no value for it is given r²SCAN+rVV10's in the fates. Those and the uptakes are a freshly dosed layer's, before any co-reactant. A star marks what is bound to the surface, and ·H a molecule or ligand that has taken up a hydrogen.", "rates": {"about": "Rates are by transition-state theory, from each named method's energies on r²SCAN+rVV10's structures, with a value for each temperature. The spread is the range of the methods' logarithms. rev-vdW-DF2 and optB88-vdW are close kin, so their agreement shows little. Gases are ideal, with their translation, rigid rotation, symmetry number and spin. Calculated vibrations are r²SCAN+rVV10's harmonic ones, of the whole molecule and of the surface's light atoms that it engages. A small imaginary one counts as real, and any under 50 cm⁻¹ is raised to that. Estimated vibrations come from a rule of ours, which turns a gas's rigid motions into soft vibrations and is fitted to calculated ones, so their prefactors are only typical ones. On 919 calculated states, most of them outside that fit, it misses the free energy's thermal part by 12% on average (about 13-fold in a rate at 280 °C), and by far more with bulky ligands, so it's shifted to match a like calculated state where there is one. For a bulky precursor that is bonded or reacting on an insulator's layer, that shift instead comes from fits of ours to how tightly its structure is held, made on about 4,000 calculated states. With each face left out in turn, they miss those states' thermal part by 5% on average (about threefold in a rate at 250 °C). They're less sure in the most crowded states, and at a top that is no saddle. Every site is taken to cover 0.2 nm², to match the calculated one, to ignore its neighbours and to trap each molecule that strikes it while it's empty. Desorption follows from that by detailed balance. “At once” marks a constant over kT/h, about 10¹³ s⁻¹, where this theory fails and no spread is given. A reaction's rate is how fast an unreacted site is converted for good, if that were its only reaction. A product can fall back until its by-product leaves, or until a further step uses it up, which is assumed to take a second. Only the time that a site spends unreacted is counted, so a rate can exceed that step's. A reaction with no barrier, whose product lies below the bound molecule, is taken straight from the gas, with no wait as that molecule, so its rate is an upper limit. A layer's group that leaves as a molecule counts as lost only once it's in the gas. The rate includes the wait for a molecule, so it can't exceed the collisions, and methods that all reach that limit may still differ on the barrier. Tunnelling, other conformers and a weakly bound molecule's free gliding are left out, so the spread isn't the whole error. These are single steps on an ideal face, and not rates of growth.", "celsius": [150, 250, 350], "pressures_Pa": {"precursor": 10, "inhibitor": 100, "co-reactant": 100}}, "surfaces": {"oxidised Mo": {"is": "amorphous MoO₃ with 4.1 OH per nm² (a model of molybdenum's native oxide)", "note": "This is one patch of 1.5 nm² of one glass, whose sites differ from each other and from other patches'. It has a hollow about 5 Å deep. All of its Mo is Mo(VI), where a real native oxide has lower oxides and the metal beneath it, which can take or give electrons.", "slab's_band_edges_from_the_vacuum_eV": {"r²SCAN+rVV10": {"highest_filled": -8.36, "lowest_empty": -6.07}, "HSE06-D3(BJ)": {"highest_filled": -9.15, "lowest_empty": -5.84}}}, "HfO₂": {"is": "amorphous HfO₂ with 6.7 OH per nm²", "note": "This is one patch of 1.2 nm² of one glass, whose sites differ from each other and from other patches'.", "slab's_band_edges_from_the_vacuum_eV": {"r²SCAN+rVV10": {"highest_filled": -5.69, "lowest_empty": -1.4}, "HSE06-D3(BJ)": {"highest_filled": -6.39, "lowest_empty": -1.07}}}}, "precursor_on_the_clean_surfaces": {"oxidised Mo": {"doubts": ["Some of these results are doubtful; see the notes after them."], "whole_molecule": {"held_by": "1 bond between its Hf and the face's O", "shortest_distances_Å": {"its Hf to the face's O": 2.19}, "its_most_stretched_bond": "Hf–N, by 6%", "bader_charge_of_the_bound_molecule_e": 0.98, "binding_energy_eV": {"r²SCAN+rVV10": -2.2, "rev-vdW-DF2": -1.82, "optB88-vdW": -2.25, "HSE06-D3(BJ)": -2.16, "spread": "0.43 eV (20%)"}, "vibrations": "calculated", "desorption": {"log10_rate_constant_per_second": {"r²SCAN+rVV10": [-4.3, 0.5, 3.7], "rev-vdW-DF2": [0.3, 4.1, 6.7], "optB88-vdW": [-4.8, 0.0, 3.3], "HSE06-D3(BJ)": [-3.8, 0.8, 4.0], "spread": [5.1, 4.1, 3.4]}}}, "fastest_reaction_by_r²SCAN+rVV10_at_250_C": {"equation": "O–H* + Hf(NMe₂)₄ → O–Hf(NMe₂)₃* + HNMe₂", "doubts": ["Some of these results are doubtful; see the notes after them."], "sort": "exchange of its NMe₂ with the face's O–H", "the_same_with_the_product_settled_to_a_lower_form_which_the_rates_do_not_use_eV": {"r²SCAN+rVV10": -2.25, "rev-vdW-DF2": -1.8, "optB88-vdW": -2.04, "HSE06-D3(BJ)": -2.1, "spread": "0.45 eV (20%)"}, "desorption_barrier_of_the_by_product_eV": {"r²SCAN+rVV10": 1.45, "rev-vdW-DF2": 1.23, "optB88-vdW": 1.42, "HSE06-D3(BJ)": 1.31, "spread": "0.22 eV (15%)"}, "vibrations": "calculated", "notes_on_the_results": {"doubts": ["No barrier was found on the path to its product, so its rate is an upper limit."]}}, "log10_rate_of_the_fastest_reaction_per_site_per_second": {"r²SCAN+rVV10": [4.1, 4.1, 4.0], "rev-vdW-DF2": [4.1, 4.1, 4.0], "optB88-vdW": [4.1, 4.1, 4.0], "HSE06-D3(BJ)": [4.1, 4.1, 4.0], "spread": [0.0, 0.0, 0.0]}, "other_reactions": [{"equation": "Hf(NMe₂)₄ → Hf(NMe₂)₃* + NMe₂*", "doubts": ["Some of these results are doubtful; see the notes after them."], "r²SCAN+rVV10": {"reaction_energy_eV": -3.2}, "notes_on_the_results": {"doubts": ["Its top is a constrained structure, and no saddle.", "On its path the molecule comes near its periodic image, so the values include that contact."]}}], "notes_on_the_results": {"doubts": ["In r²SCAN+rVV10 both the bound molecule and the face have gained spin, so an electron has probably moved between them, and the binding includes that.", "D3's coefficients for Mo switch near these structures, by a step of about 0.17 eV for each such atom, so HSE06-D3(BJ)'s values are less sure."]}}, "HfO₂": {"cell": "1.19 nm², 105 atoms before the gas, 1×1 k-points and 540 eV", "doubts": ["Some of these results are doubtful; see the notes after them."], "whole_molecule": {"held_by": "1 bond between its Hf and the face's O, 1 bond between its N and the face's Hf and 1 hydrogen bond between its N and the face's H", "shortest_distances_Å": {"its Hf to the face's O": 2.13, "its N to the face's Hf": 2.33, "its N to the face's H": 1.88}, "its_most_stretched_bond": "Hf–N, by 11%", "bader_charge_of_the_bound_molecule_e": 0.07, "binding_energy_eV": {"r²SCAN+rVV10": -2.19, "rev-vdW-DF2": -1.83, "optB88-vdW": -2.14, "HSE06-D3(BJ)": -2.18, "ωB97M-V": -2.24, "spread": "0.41 eV (19%)"}, "vibrations": "calculated", "desorption": {"log10_rate_constant_per_second": {"r²SCAN+rVV10": [-2.5, 2.2, 5.5], "rev-vdW-DF2": [1.7, 5.7, 8.3], "optB88-vdW": [-1.9, 2.7, 5.9], "HSE06-D3(BJ)": [-2.4, 2.3, 5.5], "ωB97M-V": [-3.2, 1.7, 5.0], "spread": [4.9, 4.0, 3.3]}}}, "fastest_reaction_by_r²SCAN+rVV10_at_250_C": {"equation": "O–H* + Hf(NMe₂)₄ → O–Hf(NMe₂)₃* + HNMe₂", "doubts": ["Some of these results are doubtful; see the notes after them."], "sort": "exchange of its NMe₂ with the face's O–H", "lengths_at_its_top_Å": {"O–H, parting": 1.1, "H–N, forming": 1.5, "Hf–O, forming": 2.56}, "barrier_eV": {"r²SCAN+rVV10": 0.13, "rev-vdW-DF2": 0.16, "optB88-vdW": 0.12, "HSE06-D3(BJ)": 0.13, "ωB97M-V": 0.11, "spread": "0.05 eV (38%)"}, "desorption_barrier_of_the_by_product_eV": {"r²SCAN+rVV10": 1.08, "rev-vdW-DF2": 0.94, "optB88-vdW": 1.08, "HSE06-D3(BJ)": 0.92, "ωB97M-V": 1.17, "spread": "0.25 eV (23%)"}, "vibrations": "calculated and estimated", "notes_on_the_results": {"doubts": ["Another proposed path, which might be lower, came to nothing in DFT."]}}, "log10_rate_of_the_fastest_reaction_per_site_per_second": {"r²SCAN+rVV10": [4.1, 4.1, 4.0], "rev-vdW-DF2": [4.1, 4.1, 3.9], "optB88-vdW": [4.1, 4.1, 4.0], "HSE06-D3(BJ)": [4.1, 4.1, 4.0], "ωB97M-V": [4.1, 4.1, 4.0], "spread": [0.0, 0.0, 0.1]}, "other_reactions": [{"equation": "Hf(NMe₂)₄ → HfC₈H₂₄N₄(H)*, with what it took from the face in brackets", "no_result": "DFT followed it, but its top, its product or its rate was unsound, so its values are left out. As calculated it wasn't clearly faster than those that are given, though it might be."}, {"equation": "Hf(NMe₂)₄ → Hf(NMe₂)₃* + NMe₂*", "no_result": "DFT followed it, but its top, its product or its rate was unsound, so its values are left out. As calculated it wasn't clearly faster than those that are given, though it might be."}], "notes_on_the_results": {"doubts": ["The face has rearranged under the bound molecule, in that 1 of its Hf–O bonds parted. The binding includes that, and no barrier to it was searched for."]}}}, "inhibitor_on_the_clean_surfaces": {"oxidised Mo": {"doubts": ["Some of these results are doubtful; see the notes after them."], "whole_molecule": {"held_by": "1 bond between its N and the face's Mo", "shortest_distances_Å": {"its N to the face's Mo": 2.28}, "bader_charge_of_the_bound_molecule_e": 0.19, "binding_energy_eV": {"r²SCAN+rVV10": -0.9, "rev-vdW-DF2": -0.87, "optB88-vdW": -0.99, "HSE06-D3(BJ)": -0.96, "ωB97M-V": -0.91, "spread": "0.12 eV (13%)"}, "vibrations": "calculated", "desorption": {"log10_prefactor_per_second_at_250_C": 17.5, "log10_rate_constant_per_second": {"r²SCAN+rVV10": [8.3, 10.1, 11.3], "rev-vdW-DF2": [8.7, 10.4, 11.5], "optB88-vdW": [7.3, 9.2, 10.6], "HSE06-D3(BJ)": [7.7, 9.6, 10.8], "ωB97M-V": [8.3, 10.0, 11.2], "spread": [1.4, 1.2, 0.9]}}}, "fastest_reaction_by_r²SCAN+rVV10_at_250_C": {"equation": "pyridine → C₅H₅N(H)*, with what it took from the face in brackets", "doubts": ["Some of these results are doubtful; see the notes after them."], "sort": "a reaction in which the face's O–H bond parts", "bader_charge_of_the_gas's_atoms_at_its_end_e": 0.4, "reaction_energy_eV": {"r²SCAN+rVV10": -1.74, "rev-vdW-DF2": -1.64, "optB88-vdW": -1.87, "HSE06-D3(BJ)": -1.76, "ωB97M-V": -1.75, "spread": "0.23 eV (13%)"}, "vibrations": "calculated", "notes_on_the_results": {"doubts": ["No barrier was found on the path to its product. By r²SCAN+rVV10 at 250 °C its product mostly falls back, so its rate rests on the assumed further step, and would be higher if that is quicker."]}}, "log10_rate_of_the_fastest_reaction_per_site_per_second": {"r²SCAN+rVV10": [5.5, 3.8, 1.4], "rev-vdW-DF2": [5.4, 2.9, 0.6], "optB88-vdW": [5.5, 4.9, 2.4], "HSE06-D3(BJ)": [5.5, 4.0, 1.5], "ωB97M-V": [5.5, 3.9, 1.5], "spread": [0.1, 2.0, 1.8]}, "other_reactions": [{"equation": "pyridine → C₅H₄N* + H*, by C–H scission", "r²SCAN+rVV10": {"reaction_energy_eV": -1.05}, "notes_on_the_results": {"doubts": ["No path was found."]}}], "notes_on_the_results": {"doubts": ["D3's coefficients for Mo switch near these structures, by a step of about 0.18 eV for each such atom, so HSE06-D3(BJ)'s values are less sure."]}}, "HfO₂": {"cell": "1.19 nm², 105 atoms before the gas, 1×1 k-points and 540 eV", "whole_molecule": {"held_by": "1 bond between its N and the face's Hf", "shortest_distances_Å": {"its N to the face's Hf": 2.52}, "bader_charge_of_the_bound_molecule_e": 0.04, "binding_energy_eV": {"r²SCAN+rVV10": -1.37, "rev-vdW-DF2": -1.19, "optB88-vdW": -1.4, "HSE06-D3(BJ)": -1.48, "ωB97M-V": -1.47, "spread": "0.29 eV (21%)"}, "vibrations": "calculated", "desorption": {"log10_prefactor_per_second_at_250_C": 17.0, "log10_rate_constant_per_second": {"r²SCAN+rVV10": [2.2, 5.1, 7.0], "rev-vdW-DF2": [4.3, 6.8, 8.4], "optB88-vdW": [1.8, 4.7, 6.7], "HSE06-D3(BJ)": [0.9, 4.0, 6.1], "ωB97M-V": [1.0, 4.1, 6.2], "spread": [3.4, 2.8, 2.3]}}}, "reactions": "None was found, of the sorts that are searched."}}, "inhibitor_layers": {"oxidised Mo": {"form": "a layer of C₅H₄N and H from pyridine, held by C–O bonds (pyridine → C₅H₄N* + H*)", "doubts": ["Some of these results are doubtful; see the notes after them."], "molecules_in_the_cell": 3, "molecules_per_nm2": 2.0, "height_Å": 2.1, "bonds_to_the_face": {"C–O": {"for_each_molecule": 1.0, "mean_Å": 1.28}}, "hydrogen_bonds": {"its N–H to the face's O": {"for_each_molecule": 1.0, "mean_Å": 1.73}}, "share_of_the_face_hidden_from_above": 0.52, "widest_opening_from_above_Å": 6.6, "widest_opening_with_one_missing_Å": 7.9, "face's_protons_left_in_the_cell": {"O–H": 6}, "energy_of_adding_the_first_eV": {"r²SCAN+rVV10": -1.86, "rev-vdW-DF2": -1.65, "optB88-vdW": -1.77, "HSE06-D3(BJ)": -2.21, "spread": "0.56 eV (30%)"}, "notes_on_the_results": {"doubts": ["No path was found to this form, so the layer may not form.", "The layer that we call full hides 52% of the face, not counting the face's own groups, and has an opening 6.6 Å wide. One more molecule can be added, and only our criterion on its energy stops the layer there.", "A proton moved as the first molecule relaxed, so that its energy is that of C₅H₅N, and not quite its equation's.", "Its first molecule's energy is -1.85 eV in r²SCAN+rVV10, where the separate calculation of its reactions on the clean face gave -1.05, at another site or in another pose or cell.", "The relaxation of the cell with 3 molecules stopped with a force of 0.23 eV/Å.", "The program warned of the cell with 3 molecules (changed order).", "The program warned of the cell with 4 molecules (changed order, unconfirmed state).", "The program warned of the layer with a hole (changed order).", "D3's coefficients for Mo switch near these structures, by a step of about 0.18 eV for each such atom, so HSE06-D3(BJ)'s values are less sure."]}}, "HfO₂": {"form": "a layer of whole pyridine molecules (pyridine → pyridine*)", "doubts": ["Some of these results are doubtful; see the notes after them."], "molecules_in_the_cell": 2, "molecules_per_nm2": 1.7, "height_Å": 3.2, "bonds_to_the_face": {"N–Hf": {"for_each_molecule": 1.0, "mean_Å": 2.47}}, "share_of_the_face_hidden_from_above": 0.38, "widest_opening_from_above_Å": 7.4, "widest_opening_with_one_missing_Å": 9.1, "face's_protons_left_in_the_cell": {"O–H": 8}, "energy_of_adding_the_first_eV": {"r²SCAN+rVV10": -1.37, "rev-vdW-DF2": -1.19, "optB88-vdW": -1.4, "HSE06-D3(BJ)": -1.48, "ωB97M-V": -1.47, "spread": "0.29 eV (21%)"}, "notes_on_the_results": {"doubts": ["By r²SCAN+rVV10 this form wouldn't be taken up in 100 s at 100 Pa and then stay for a second, between 100 and 300 °C, so the layer may not form.", "The layer that we call full hides 38% of the face, not counting the face's own groups, and has an opening 7.4 Å wide. One more molecule can be added, and only our criterion on its energy stops the layer there."]}}}, "precursor_on_a_full_layer": {"oxidised Mo": {"note": "These take the layer as given, though r²SCAN+rVV10 doesn't show it to stay at 150 or 250 or 350 °C.", "doubts": ["Some of these results are doubtful; see the notes after them."], "whole_molecule": {"held_by": "hydrogen bonding of its N to the face's H", "shortest_distances_Å": {"its N to the face's H": 1.65}, "height_of_its_Hf_above_the_undisturbed_layer's_highest_heavy_atom_Å": 0.5, "bader_charge_of_the_bound_molecule_e": 0.11, "binding_energy_eV": {"r²SCAN+rVV10": -1.04, "rev-vdW-DF2": -0.92, "optB88-vdW": -1.32, "HSE06-D3(BJ)": -1.04, "spread": "0.40 eV (38%)"}, "vibrations": "estimated", "desorption": {"log10_prefactor_per_second_at_250_C": 19.1, "log10_rate_constant_per_second": {"r²SCAN+rVV10": [8.0, 10.1, 11.6], "rev-vdW-DF2": [9.5, 11.3, 12.6], "optB88-vdW": [4.7, 7.5, 9.3], "HSE06-D3(BJ)": [8.0, 10.2, 11.6], "spread": [4.8, 3.8, 3.3]}}}, "fastest_reaction_by_r²SCAN+rVV10_at_250_C": {"equation": "O–H* + Hf(NMe₂)₄ → O–Hf(NMe₂)₃* + HNMe₂", "doubts": ["Some of these results are doubtful; see the notes after them."], "sort": "exchange of its NMe₂ with the face's O–H", "reaction_energy_with_the_by_product_in_the_gas_eV": {"r²SCAN+rVV10": -1.67, "rev-vdW-DF2": -1.47, "optB88-vdW": -1.76, "HSE06-D3(BJ)": -1.6, "spread": "0.29 eV (17%)"}, "desorption_barrier_of_the_by_product_eV": {"r²SCAN+rVV10": 0.53, "rev-vdW-DF2": 0.36, "optB88-vdW": 0.57, "HSE06-D3(BJ)": 0.12, "spread": "0.45 eV (85%)"}, "vibrations": "estimated", "notes_on_the_results": {"doubts": ["No barrier was found on the path to its product, so its rate is an upper limit.", "That nothing hinders its way from the gas is the learned potential's finding alone.", "Other bonds changed too, or an inhibitor was pushed up, and the energies include that."]}}, "log10_rate_of_the_fastest_reaction_per_site_per_second": {"r²SCAN+rVV10": [4.1, 4.1, 4.0], "rev-vdW-DF2": [4.1, 4.1, 4.0], "optB88-vdW": [4.1, 4.1, 4.0], "HSE06-D3(BJ)": [4.1, 4.1, 4.0], "spread": [0.0, 0.0, 0.0]}, "other_reactions": [{"equation": "Hf(NMe₂)₄ → its products* (H–N formed)", "doubts": ["Some of these results are doubtful; see the notes after them."], "r²SCAN+rVV10": {"reaction_energy_eV": -2.13}, "notes_on_the_results": {"doubts": ["No barrier was found.", "At 250 °C its product mostly falls back.", "That nothing hinders its way from the gas is the learned potential's finding alone.", "Other bonds changed too, or an inhibitor was pushed up, and the energies include that."]}}], "notes_on_the_results": {"doubts": ["D3's coefficients for Mo switch near these structures, by a step of about 0.18 eV for each such atom, so HSE06-D3(BJ)'s values are less sure."]}}, "HfO₂": "It wasn't calculated, since this layer isn't shown to stay at any of these temperatures, by any of the methods."}, "precursor_on_a_layer_with_one_molecule_missing": {"HfO₂": "It wasn't calculated, since this layer isn't shown to stay at any of these temperatures, by any of the methods."}, "comparison": {"about": "These are calculated steps on ideal slabs, and no forecast of whether or where a film grows, even where the methods agree. A rule that we built on such steps called 22 of 50 published cases of selective deposition rightly (44%), where always saying “no selectivity” gets 25. What follows comes from the same states as the rates above. The precursor's uptake is how often an empty site gains it for at least a second. Where the bound molecule stays that long, every collision is assumed to count, less any that a calculated saddle before that state turns back. Otherwise it's the collisions times the chance of its likeliest reaction that leaves its central atom there. It has a range where a product can fall back or carry that atom off, or where the whole molecule, if it ignored its neighbours, would fill most sites but leaves within a second, as the further step that uses that state up takes a second or no time. Where r²SCAN+rVV10 has a by-product leave within that second, its calculated exit is the further step, and gives no range. By our own criterion the inhibitor stays where a lone molecule takes the layer's form within 100 s at 100 Pa, and then can't return to the gas within a second. A form that loses an H to a metal, or an acidic one to a bare metallic nitride's N or a metal's adsorbed O (whose hop to the metal is assumed), stays instead unless it's over 0.2 eV uphill in free energy, with that H adsorbed or gone as H₂ at 0.1 Pa, and always where we lack the H's energy. The layer is then taken to be complete, unless heat removes one of its molecules, or takes one over the top of a scission on a metal (other than a β hydrogen's), within a second, which may only thin it, and the precursor then has no rate. Nor has it where a form that wouldn't last crosses such a top, or loses one of two fragments other than H, sooner than it returns to the gas. Otherwise, where no form stays the surface is taken to be clean, though a few molecules may still break there, and where only another form does, whose layer wasn't calculated, the precursor has no rate. A layer is full by our own cut-off on what a further molecule gains, and a missing molecule's site is as it was before the inhibitor came. Further bonds, cross-links and reactions of a molecule's leftover ligands are left out, and only a few sorts of loss were searched. A form that has given off a by-product is assumed not to return, though on a hydroxylated oxide it might, by taking a neighbouring OH's proton.", "the_inhibitor's_fate": {"oxidised Mo": {"note": "These leave out its decomposition, which has no calculated rate."}, "HfO₂": {"r²SCAN+rVV10": ["doesn't stay", "doesn't stay", "doesn't stay"], "rev-vdW-DF2": ["doesn't stay", "doesn't stay", "doesn't stay"], "optB88-vdW": ["doesn't stay", "doesn't stay", "doesn't stay"], "HSE06-D3(BJ)": ["doesn't stay", "doesn't stay", "doesn't stay"], "ωB97M-V": ["doesn't stay", "doesn't stay", "doesn't stay"]}}, "log10_of_the_precursor's_uptake_on_oxidised Mo_over_that_on_HfO₂": {"without the inhibitor": {"r²SCAN+rVV10": [0.0, 0.0, 0.0], "rev-vdW-DF2": [0.0, 0.0, 0.2], "optB88-vdW": [0.0, 0.0, 0.0], "HSE06-D3(BJ)": [0.0, 0.0, 0.0], "spread": [0.0, 0.0, 0.2]}}, "at_250_C": {"the inhibitor": "By r²SCAN+rVV10, on oxidised Mo the inhibitor has no known fate, and on HfO₂ it doesn't stay.", "without the inhibitor": "By r²SCAN+rVV10, on oxidised Mo the precursor is taken up by reacting (O–H* + Hf(NMe₂)₄ → O–Hf(NMe₂)₃* + HNMe₂), at about 10^4 s⁻¹. On oxidised Mo DFT didn't search for a barrier on the way to that path's start, so the rate may be too high. On HfO₂ the precursor is taken up by reacting (O–H* + Hf(NMe₂)₄ → O–Hf(NMe₂)₃* + HNMe₂), at about 10^4 s⁻¹. Its calculated uptake is within tenfold on the two by all 4 methods. It's over 1 s⁻¹ on both by all 4 methods."}}}